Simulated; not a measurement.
{"formula": "Ge8Te7Se", "space_group": "R3m", "property": "a calculation that gave no result", "of": {"calculation": "full electron–phonon transport", "settings": {"carriers": "holes"}}, "method": {"name": "An attempt at the Boltzmann equation with all phonons and electron–phonon matrix elements in PBEsol at the structure given", "program": "ABINIT 10.8.3, and our DFT code for HSE06's bands"}, "caution": "The crystal's structure or ground state is in some doubt; see the notes after the results.", "structure": {"cell": {"a": 8.284, "c": 21.624}, "sites": [["Ge", "3a", 0, 0, 0], ["Ge", "3a", 0, 0, 0.4993], ["Ge", "9b", 0.1585, 0.8415, 0.8318], ["Ge", "9b", 0.1654, 0.8346, 0.334], ["Te", "3a", 0, 0, 0.2663], ["Te", "9b", 0.1665, 0.8335, 0.0991], ["Te", "9b", 0.1666, 0.8334, 0.5991], ["Se", "3a", 0, 0, 0.7716]], "relaxed_in": "r²SCAN+rVV10", "starting_structure": "an ordered model of a disordered alloy, made by putting other elements into a structure from the Materials Project or the Crystallography Open Database and relaxing it with the learned potential PET-OMat"}, "ground_state": {"method": "r²SCAN+rVV10", "program": "our DFT code", "energy_above_hull_meV_per_atom": 37, "magnetic_order": "none"}, "notes_on_the_results": {"notes": ["It was stopped before it finished.", "The remaining notes are on the crystal's structure and ground state.", "In r²SCAN+rVV10, a gap as narrow as this crystal's is often half the real one, or less."]}, "run_times": {"this_calculation": ["ABINIT, PBEsol search for band valleys with its ground state (16 atoms, bands with spin–orbit coupling): 2.9 h on 32 vCPUs (AMD EPYC).", "ABINIT, PBEsol DFPT electron–phonon coupling with its ground state and iterative Boltzmann mobilities, unfinished (16 atoms, 3×3×3 q-mesh, bands with spin–orbit coupling): 20 h on 60 vCPUs (AMD EPYC)."]}}